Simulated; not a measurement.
{"formula": "NaBa3Y3Si6O20", "space_group": "Ama2", "property": "band gap under pressure", "method": {"name": "r²SCAN, from cells of slightly less and more volume with the shape and atoms relaxed, at 0 K", "program": "dft", "known_error": "In our tests of r²SCAN on nine mostly stiff crystals without moments, the gap's dE/d ln V was on average 1.0 eV from the measured one and its dE/dP 7 meV per GPa, though a soft crystal's error per GPa can be many times that."}, "notes": ["The remaining notes are on the crystal's structure and ground state.", "The gap in r²SCAN is typically 20 to 30% too narrow, by our tests."], "structure": {"cell": {"a": 14.692, "b": 23.703, "c": 5.516}, "sites": [["Na", "4b", 0.25, 0.1113, -0.003], ["Ba", "4b", 0.25, 0.4199, 0.0658], ["Ba", "8c", 0.1135, 0.2567, 0.0655], ["Y", "4a", 0, 0, 0.6379], ["Y", "8c", 0.0305, 0.3905, 0.6417], ["Si", "4b", 0.25, 0.1894, 0.5463], ["Si", "4b", 0.25, 0.3214, 0.5949], ["Si", "8c", 0.0565, 0.1495, 0.6019], ["Si", "8c", 0.1384, 0.0003, 0.0762], ["O", "4b", 0.25, 0.0118, 0.0765], ["O", "4b", 0.25, 0.1895, 0.2596], ["O", "4b", 0.25, 0.2524, 0.6741], ["O", "4b", 0.25, 0.3235, 0.304], ["O", "8c", 0.0009, 0.3299, 0.3355], ["O", "8c", 0.0309, 0.1879, 0.3674], ["O", "8c", 0.0351, 0.0866, 0.5076], ["O", "8c", 0.0869, 0.0568, 0.9928], ["O", "8c", 0.1066, 0.4738, 0.8332], ["O", "8c", 0.1122, 0.4522, 0.3743], ["O", "8c", 0.1614, 0.3472, 0.732], ["O", "8c", 0.1646, 0.1575, 0.6779]], "relaxed_in": "r²SCAN", "starting_structure": "a calculated one from the Materials Project"}, "values": {"gap_slope_with_pressure_meV_per_GPa": 44.9, "gap_slope_with_log_volume_eV": -4.24, "least_direct_gap_slope_with_log_volume_eV": -4.11, "hydrostatic_bulk_modulus_GPa": 94.5}, "ground_state": {"method": "r²SCAN", "program": "dft", "energy_above_hull_meV_per_atom": 0, "band_gap_eV": 5.4, "magnetic_order": "none"}, "notes_on_the_results": {"notes": ["With 2% less and more volume (steps of 0.02 in ln V), and the shape and atoms relaxed, the pressure changes by +1.99 and −1.79 GPa, which is a bulk modulus of 94.5 GPa. Each 1% of volume changes a by 0.25%, b by 0.34% and c by 0.41%.", "The r²SCAN gap changes by +82 meV when squeezed and by −87 meV when stretched, so dE/d ln V is −4.24 eV and dE/dP is 44.9 meV per GPa.", "The least direct gap changes by +80 meV when squeezed and by −84 meV when stretched, so its dE/d ln V is −4.11 eV and its dE/dP is 43.5 meV per GPa."]}, "run_times": {"this_property": ["r²SCAN relaxation in a fixed cell, 6 runs (66 atoms, 40 k-points): from 1.9 min (4 steps) to 3.8 min (6 steps) on 16 vCPUs (Intel Xeon), summing to 16 min.", "r²SCAN single point with band energies, 3 runs (66 atoms, 10 k-points): from 25 s (bands at 16 k-points) to 53 s (bands at 19 k-points) on 16 vCPUs, summing to 1.9 min.", "Together these used 4.7 vCPU-hours."]}}